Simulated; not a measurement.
{"formula": "Ca2Bi", "space_group": "I4/mmm", "property": "Seebeck coefficient against doping and temperature", "of": {"carriers": "holes"}, "method": {"name": "Boltzmann equation at a constant relaxation time, on HSE06's bands with spin–orbit coupling, as our own script fitted them to its levels and r²SCAN's", "program": "The DFT code and BoltzTraP2 26.3.1", "known_error": "In our tests on five undoped semimetals at 300 K, it had the wrong sign in two, and missed the measured coefficients by 8 to 79 μV/K, while it gave another, Fe₂VAl, a false gap of about 1 eV. In later tests with the DFT code on ScAs and WSi₂, whose bands overlap by over 1 eV, it had the right signs, and missed their small coefficients by up to 7 μV/K. In our tests on 16 doped crystals with gaps under 1 eV in r²SCAN, it missed 66 measured coefficients by 20 μV/K in the median, and nine in ten by under 70."}, "notes": ["BoltzTraP2 interpolated the bands from 170 k-points that symmetry leaves distinct, and misses further points near the edges by about 1 meV.", "The undoped values hang on the gap, and the coefficient above all on the assumption that electrons and holes have the same relaxation time. At 300 K they hold only for a perfect crystal, since a real one's defects can outnumber so few carriers.", "Each mass is that of one parabolic band with as many holes and the same conductivity or Seebeck coefficient. Those are of the holes alone, and count the undoped crystal's own among them.", "The values without an axis are for grains of all orientations side by side.", "While one sign of carrier conducts, the coefficient depends on how the relaxation time changes with energy, and not on its length. The second set of values has scattering in proportion to the density of states, which in doped crystals missed measurements by more, nearly always falling short, and sometimes had the wrong sign.", "The highest power factor is sought among the dopings of 10¹⁷ to 10²¹ per cm³ that give the coefficient the carriers' own sign, and leave the Fermi level within 0.5 eV of the gap.", "Doping only moves the Fermi level in the static crystal's bands, which is crude at 10²¹ per cm³. Phonon drag and polarons are left out, and whether the crystal can be so doped or so heated isn't calculated.", "The remaining notes are on the crystal's structure and ground state.", "Without spin–orbit coupling, the gap in r²SCAN+rVV10 of a compound of Pb, Bi or Po can be far wider than the real one, as it is in PbTe and Bi₂Te₃."], "caution": "Some of these results are doubtful; see the notes after them.", "values": {"net_doping_per_cm3": [1e+18, 1e+19, 1e+20, 1e+21], "seebeck_coefficient_microvolt_per_K": {"300 K": [606, 409, 222, 87], "600 K": [-134, 333, 322, 145], "900 K": [-187, -142, 227, 170]}, "seebeck_coefficient_with_scattering_by_density_of_states_microvolt_per_K": {"300 K": [530, 334, 147, 2], "600 K": [-385, -36, 238, 80], "900 K": [-302, -303, -87, 126]}, "seebeck_coefficient_by_axis_microvolt_per_K": {"a": {"300 K": [609, 412, 225, 92], "600 K": [-188, 302, 327, 152], "900 K": [-213, -174, 208, 176]}, "c": {"300 K": [599, 401, 213, 70], "600 K": [257, 449, 304, 122], "900 K": [88, 150, 306, 148]}}, "conductivity_over_relaxation_time_1e18_per_ohm_m_s": {"300 K": [0.024, 0.23, 2.2, 14], "600 K": [0.13, 0.17, 1.3, 10], "900 K": [1.0, 0.91, 1.1, 7.7]}, "conductivity_over_relaxation_time_by_axis_1e18_per_ohm_m_s": {"a": {"300 K": [0.026, 0.26, 2.4, 16], "600 K": [0.17, 0.2, 1.5, 12], "900 K": [1.4, 1.2, 1.4, 9.1]}, "c": {"300 K": [0.019, 0.19, 1.8, 10], "600 K": [0.048, 0.11, 0.95, 6.8], "900 K": [0.26, 0.27, 0.66, 4.8]}}, "undoped_seebeck_coefficient_microvolt_per_K": {"300 K": -195, "600 K": -203, "900 K": -192}, "undoped_seebeck_coefficient_with_scattering_by_density_of_states_microvolt_per_K": {"300 K": -560, "600 K": -399, "900 K": -302}, "undoped_seebeck_coefficient_by_axis_microvolt_per_K": {"a": {"300 K": -292, "600 K": -250, "900 K": -216}, "c": {"300 K": 309, "600 K": 185, "900 K": 80}}, "undoped_conductivity_over_relaxation_time_1e18_per_ohm_m_s": {"300 K": 0.00071, "600 K": 0.14, "900 K": 1.0}, "undoped_conductivity_over_relaxation_time_by_axis_1e18_per_ohm_m_s": {"a": {"300 K": 0.0009, "600 K": 0.19, "900 K": 1.4}, "c": {"300 K": 0.00035, "600 K": 0.046, "900 K": 0.26}}, "undoped_carriers_of_each_sign_per_cm3": {"300 K": 1.1e+16, "600 K": 2.7e+18, "900 K": 2.2e+19}, "fermi_level_below_the_valence_band_top_eV": {"300 K": [-0.12, -0.06, 0.01, 0.1], "600 K": [-0.25, -0.19, -0.08, 0.06], "900 K": [-0.3, -0.28, -0.17, 0.02]}, "conductivity_mass_in_electron_masses": {"300 K": [1.2, 1.2, 1.3, 2.0], "600 K": [2.1, 2.1, 2.2, 2.8], "900 K": [3.1, 3.1, 3.1, 3.7]}, "seebeck_mass_in_electron_masses": {"300 K": [2.4, 2.4, 2.5, 3.1], "600 K": [2.8, 2.8, 2.9, 2.9], "900 K": [2.7, 2.7, 2.7, 2.5]}, "highest_power_factor_over_relaxation_time_1e10_W_per_m_K2_s": {"300 K": 12, "600 K": 22, "900 K": 22}, "doping_at_that_power_factor_per_cm3": {"300 K": 3e+20, "600 K": 6e+20, "900 K": 9e+20}, "seebeck_coefficient_at_that_power_factor_microvolt_per_K": {"300 K": 148, "600 K": 178, "900 K": 182}, "gap_of_these_bands_eV": 0.44}, "structure": {"cell": {"a": 4.811, "c": 16.891}, "sites": [["Ca", "4c", 0, 0.5, 0], ["Ca", "4e", 0, 0, 0.1741], ["Bi", "4e", 0, 0, 0.3635]], "relaxed_in": "r²SCAN+rVV10", "starting_structure": "a calculated one from the Materials Project"}, "ground_state": {"method": "r²SCAN+rVV10", "program": "dft", "energy_above_hull_meV_per_atom": 0, "magnetic_order": "none"}, "notes_on_the_results": {"notes": ["The bands are r²SCAN's, corrected by a fit to HSE06's own levels at 48 k-points. Near the edges the fit misses a point that is left out of it by about 3 meV, on average.", "The bands have a gap of 0.44 eV, against a gap of 0.13 eV in r²SCAN with spin–orbit coupling.", "Within 0.3 eV of their top, the valence bands have maxima at a point near k = (0.31, 0.31, 1) (4 valleys). Here k is in the reciprocal axes of the conventional cell. Valleys with a barrier of under 15 meV between them count as one.", "The undoped crystal's own electrons and holes change the coefficient by 10 μV/K or more up to 10¹⁹ per cm³ at 600 K and up to 10²⁰ at 900 K, and the second set's often at heavier doping and lower temperature too. Those values, of which some even have their sign reversed, hang on the gap, and on giving electrons and holes the same relaxation time."]}, "run_times": {"this_property": ["r²SCAN single point, 2 runs (6 atoms): 4 s (75 k-points) and 11 s (243 k-points) on 4 vCPUs (AMD EPYC).", "r²SCAN single point with band energies, 2 runs (6 atoms, 147 k-points): 6 s (bands at 10 k-points) and 13 s (bands at 67 k-points) on 4 vCPUs (AMD EPYC).", "r²SCAN+SOC single point with band energies, 4 runs (6 atoms, 100 k-points): from 12 s (bands at 30 k-points) to 16 s (bands at 78 k-points) on 16 vCPUs (AMD EPYC), summing to 55 s.", "r²SCAN+SOC single point with band energies, 2 runs (6 atoms, 100 k-points): 14 s (bands at 5 k-points) and 21 s (bands at 8 k-points) on 4 vCPUs (AMD EPYC).", "Gaussian-process model of a hybrid's correction to the bands, 3 runs: 1 s each on 4 vCPUs (Intel Xeon), summing to 3 s.", "HSE06+SOC single point with band energies, 2 runs (6 atoms, 32 k-points, light settings): 1.7 min (bands at 22 k-points) and 2.1 min (bands at 18 k-points) on 16 vCPUs (AMD EPYC).", "BoltzTraP2, band interpolation and Boltzmann transport (6 atoms, 6 bands, 170 irreducible k-points): 3 s on 4 vCPUs (Intel Xeon).", "BoltzTraP2, band interpolation and search for valleys (6 atoms, 6 bands, 170 irreducible k-points): 2 s on 4 vCPUs (Intel Xeon).", "Together these used 80 vCPU-minutes."]}}